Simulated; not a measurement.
{"formula": "La2MgSnO6", "space_group": "P2_1/c", "property": "refractive index and optical absorption", "method": {"name": "r²SCAN by independent particles, moved to HSE06's gap, without excitons, local fields, phonons or spin–orbit coupling", "program": "dft", "known_error": "In our tests on 54 crystals with direct gaps over 1.2 eV, it missed the refractive index measured below the gap by 3% on average, while Abbe numbers were about a quarter too high, and absorption near the edge was often only half the measured."}, "notes": ["r²SCAN misplaces the f levels of La, so the transitions from or to them are unreliable.", "The remaining notes are on the crystal's structure and ground state.", "The gap in r²SCAN is typically 20 to 30% too narrow, by our tests."], "caution": "The crystal's structure or ground state is in some doubt; see the notes after the results.", "structure": {"cell": {"a": 5.64, "b": 5.732, "c": 9.804, "beta": 124.98}, "sites": [["La", "4e", 0.2389, 0.0412, 0.7496], ["Mg", "2a", 0, 0, 0], ["Sn", "2d", 0.5, 0, 0.5], ["O", "4e", 0.1613, 0.2066, 0.4519], ["O", "4e", 0.245, 0.7097, 0.4507], ["O", "4e", 0.3426, 0.0268, 0.2516]], "relaxed_in": "r²SCAN", "starting_structure": "a calculated one from the Materials Project"}, "values": {"refractive_index_at_long_wavelengths": 1.99, "electronic_permittivity": 3.96, "refractive_index_at_589_nm": 2.02, "refractive_index_at_589_nm_by_polarisation": {"nearly perpendicular to the ab plane": 2.01, "along b": 2.02, "at 7° from a": 2.04}, "birefringence_at_long_wavelengths": 0.028, "birefringence_at_589_nm": 0.03, "abbe_number": 43, "onset_of_direct_absorption_at_1_per_μm_eV": 6.04, "onset_above_band_gap_eV": 0.26, "onset_of_direct_absorption_at_10_per_μm_eV": 6.34, "direct_absorption_at_589_nm_per_μm": 0, "efficiency_of_an_ideal_solar_cell_0.5_μm_thick_by_direct_absorption_percent": 0.0}, "ground_state": {"method": "r²SCAN", "program": "dft", "energy_above_hull_meV_per_atom": 0, "magnetic_order": "none"}, "notes_on_the_results": {"notes": ["Every transition is moved up by 0.98 eV, which makes the least direct gap 6.02 eV, as in HSE06. The band gap in HSE06 is 5.78 eV, and without phonons nothing is absorbed between the two.", "The transition across r²SCAN's least direct gap, at Γ, is allowed: its Kane energy 2|p|²/m is 5.05 eV, as a mean over polarisations. That is summed over the 2 transitions within about 0.03 eV of the lowest. Another strong transition lies only 0.09 eV higher, and isn't counted.", "Some polarisation reaches 1 per μm at 6.02 eV, and at 6.11 eV all of them do, a spread of 0.08 eV. The first polarisation lies along b and the last along a, 90° apart.", "Up to 13 eV, the mean ε₂, smoothed, has a peak of 5.9 at 10.4 eV.", "The onsets share the error of HSE06's gap. In our tests on crystals other than halides to which it gave 4 to 6 eV, HSE06 missed 14 measured band gaps by 0.4 eV on average, nearly always too narrow, and 28 edges of absorption by as much, either way.", "The remaining notes are on the crystal's structure and ground state.", "Learned potentials relaxed some other structures of this formula and put them higher, and DFT didn't calculate them, so one may still be lower."]}, "run_times": {"this_property": ["HSE06 single point with band energies (20 atoms, 24 k-points, bands at 5 k-points): 23 s on 16 vCPUs (AMD EPYC).", "r²SCAN single point with independent-particle optics, 2 runs (20 atoms, 72 k-points): 36 s (1 k-point for the optics, 85 empty bands) and 10 min (106 empty bands) on 4 vCPUs (AMD EPYC).", "Together these used 49 vCPU-minutes."]}}